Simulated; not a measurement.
{"formula": "AcPtP", "space_group": "P6_3/mmc", "property": "band gap", "method": {"name": "HSE06, without phonons or spin–orbit coupling, but for the values that name the coupling", "program": "our DFT code", "known_error": "In our tests HSE06 closed several narrow gaps, of up to 0.3 eV, and an optical one of 0.75 eV. A zero can also be false where the real crystal has a lower symmetry."}, "values": {"band_gap_eV": 0.0, "band_gap_with_spin_orbit_eV": 0.0}, "structure": {"cell": {"a": 4.301, "c": 8.545}, "sites": [["Ac", "2a", 0, 0, 0], ["Pt", "2c", "1/3", "2/3", 0.25], ["P", "2d", "1/3", "2/3", 0.75]], "relaxed_in": "r²SCAN", "starting_structure": "a calculated one from the Alexandria database"}, "ground_state": {"method": "r²SCAN", "program": "our DFT code", "energy_above_hull_meV_per_atom": 0, "band_gap_eV": 0.0, "band_gap_with_spin_orbit_eV": 0.0, "magnetic_order": "none"}, "notes_on_the_results": {"notes": ["When HSE06 is made self-consistent with spin–orbit coupling, there is still no gap.", "The remaining notes are on the crystal's structure and ground state.", "An estimate puts this formula's other structure higher. It rests on a stored DFT result in VASP's r²SCAN, shifted by a fit to the scale of our DFT code's r²SCAN. Only the shift depends on a structure that a learned potential relaxed."]}, "run_times": {"this_property": ["Our DFT code, HSE06 single point with band energies (6 atoms, 196 k-points, bands at 4 k-points): 57 s on 16 vCPUs (Intel Xeon).", "Our DFT code, r²SCAN+SOC single point with band energies (6 atoms, 256 k-points, with a search for the band edges over many further k-points): 1.9 min on 16 vCPUs (Intel Xeon).", "Our DFT code, HSE06+SOC single point with band energies (6 atoms, 196 k-points, bands at 2 k-points): 3.1 h on 32 vCPUs (Intel Xeon).", "Together these used 99 vCPU-hours."]}}